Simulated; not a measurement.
{"fragment": "SiH2I2", "formula": "SiH2I2", "covered_by": "O*, 16 in the cell, or 12.9 a nm²", "face": "tetragonal WSi₂(112)", "about": "Part of a network of reactions for the thermal atomic layer deposition of WSi2 on itself. The slab was cut from the crystal at rev-vdW-DF2's lattice (a = 3.226, c = 7.858 Å), and is 8.4 Å thick, with its lowest 57% of atoms held and Si outermost. In rev-vdW-DF2 it had the lowest surface energy of 19 endings of 9 low-index faces that aren't polar, each in its smallest cell, at chemical potentials midway between those of the film's equilibria with its two neighbouring solids. In rev-vdW-DF2's tests of this slab with Cl, CO and an adatom, a finer k-mesh than the energies' moved an energy of adsorption by up to 0.005 eV (0.3%), a wider cell (where the site was the same) by 0.04 eV (2.4%), and more held layers by 0.09 eV (5.5%), where the percentages are of those energies' mean size. Its outer atoms shift off their symmetric places, in patterns that lie within 0.02 eV a cell of one another. The film is taken to be this form of the crystal, though it may grow in another, or be amorphous.", "method": "Plane-wave PAW DFT in our DFT code. rev-vdW-DF2 made the structures and vibrations, from starts that learned potentials proposed, and r²SCAN+rVV10, optB88-vdW and RPBE are single points on those structures. optB88-vdW is close kin to rev-vdW-DF2, so their agreement shows little. RPBE has no dispersion, so it binds large fragments too weakly, to the slab and to each other. A star marks what is adsorbed. Energies are electronic, with no zero-point energy unless they say so. PET-MAD ran with D3 dispersion. The slab is W24Si60, with its lowest 48 atoms held, in a cell of 1.24 nm² by 27.5 Å, with a dipole correction. Its k-mesh is 2×2 shifted for structures and 3×3 for energies, which are extrapolated from a Gaussian smearing of 0.2 eV. Each energy had a search for lower electronic states. rev-vdW-DF2's also tested for a magnet, and the other methods have spin only where it found one. In a bond or a structure the slab's atoms are marked (s) and the layer's (l), and z is from the slab's highest atom under the layer alone. Atoms count as bonded within 1.22 times the sum of their covalent radii plus 0.1 Å, and hollows of different stacking aren't told apart. Wavenumbers are with the slab held still, so by the reduced mass the stretch of a bond to one of its atoms is too low, by up to about half where that atom is much the lighter. The layer is held still too, so the stretch of a heavy atom's bond to one of its light atoms can be several times too low. The layer's copies are spectators, and whatever the equation names is added to them. Every structure has that same count, which stay whole on the slab but are arranged anew, and its energy is taken against the layer alone, as its own search arranged it, which needn't be the lowest way. What is added can squeeze the spectators into the rest of a small cell, which can cost more than on a wide face at this coverage. Only a metal atom that is added, bare or in a complex, may bond to spectators, and not if one of its ligands is their like. Any other bond to one counts as another species, and so as another step. Whether such a layer would form, or last at a process's temperature, isn't tested here.", "the_layer_alone_in_rev-vdW-DF2": {"copies_by_their_bonds": {"O to 2 Si": 12, "O to 2 Si and 1 W": 3, "O to 1 Si and 1 W": 1}, "copies_under_a_slab_atom": 3, "it_rebuilds_the_face": "It moves atoms of the slab by up to about 1.7 Å."}, "known_errors": ["Against 9 binding energies of H, O and small molecules on Ru, Rh and Ir, derived from measurements, the mean absolute error was 0.33 eV (29% of the mean size) in rev-vdW-DF2, 0.49 (43%) in r²SCAN+rVV10, 0.33 (29%) in optB88-vdW and 0.29 (25%) in RPBE. In rev-vdW-DF2, all of them were too strong. RPBE's error is mostly that of NH₃ and two alkanes, which it binds too weakly or not at all. In rev-vdW-DF2, 7 differences between them of over 0.2 eV (0.61 on average) were 25% off, and 100% had the right sign. So rev-vdW-DF2 missed our pass mark (0.2 eV and 25%, with differences under 50% off and 85% right in sign). Trends between faces are barely tested. No measured case had a halogen, a precursor or a large ligand, or was on Mo or a compound.", "That check is of clean faces. Among spectators only two values were checked, water's binding among O on Ru and CO's barrier to burning among O on Rh (with 0.44 of a layer, against the measured 0.5), and the mean absolute error was 0.18 eV (20% of the mean size) in rev-vdW-DF2, 0.33 (37%) in r²SCAN+rVV10, 0.18 (21%) in optB88-vdW and 0.27 (30%) in RPBE. These are too few for a pass.", "A lower arrangement may exist. A fragment that is no step's reactant has seldom had such a start.", "Of 161 random states and tops on covered faces, a search twice as long from another seed found one lower by over 0.1 eV for 29 (18%), by 1.12 eV at most, and only a higher one for 25. It found one for 1 of the 2 that had none.", "In 14 random cases with no spin in the narrower cells, VASP's r²SCAN+rVV10 gave the saddles' heights over their two ends within 0.008 eV of this program's on average (1.0% of their mean size), and 0.04 eV at worst."], "search": "The learned potential PET-MAD relaxed 112 starts, and then 64 changes to the lowest. The starts brought the free molecule down onto the layer or into a hole in it, or took its poses from the clean face, so a lower form may lie behind a barrier. Some were set aside, as it bonded to a spectator (9 starts); one of the slab's atoms left its site (2 starts); it broke up (1 start). Another learned potential relaxed the lowest again. DFT relaxed 6 of the proposed structures.", "reaction": "SiH2I2(g) → SiH2I2*", "its_energy_eV": {"covered": {"rev-vdW-DF2": -0.8, "r²SCAN+rVV10": -0.86, "optB88-vdW": -0.98, "RPBE": 0.32, "range": "1.30 eV, 176% of their mean size (0.18 eV without RPBE)", "signs": "differ, but only by RPBE's"}, "clean": {"rev-vdW-DF2": -0.63, "r²SCAN+rVV10": -0.66, "optB88-vdW": -0.7, "RPBE": 0.18}}, "rise_from_the_clean_face_eV": {"rev-vdW-DF2": -0.17, "r²SCAN+rVV10": -0.2, "optB88-vdW": -0.27, "RPBE": 0.14, "range": "0.41 eV, 210% of their mean size (0.10 eV without RPBE)", "signs": "differ, but only by RPBE's"}, "in_rev-vdW-DF2": {"bonded": "I to 1 Si", "bonded_on_the_clean_face": "no bond to the slab", "bonds_to_the_slab_Å": {"I1–Si(s)": [3.04]}, "own_bonds_Å": {"I1–Si2": 2.48, "Si2–H3": 1.48, "Si2–H4": 1.49, "Si2–I5": 2.47}, "bader_charge_e": 0.22, "bader_charges_e": {"I1": -0.38, "Si2": 2.25, "H3": -0.6, "H4": -0.62, "I5": -0.44}, "work_function_eV": {"the_layer_alone": 5.9, "with_it": 5.02}, "wavenumbers_cm-1": "26 30 37 39 54 74 105 301 363 482 633 741 890 2182 2215", "to_the_nearest_spectators_Å": ["I1–O(l) 3.21", "I1–O(l) 3.35", "I1–O(l) 3.35"], "structure_Å": "I1 0.00 0.00 2.56; Si2 1.72 1.49 3.55; H3 3.04 0.85 3.39; H4 1.32 1.67 4.97; I5 1.79 3.74 2.53; Si(s) 1.20 0.42 -0.21; O(l) -0.35 -2.68 0.83; O(l) 0.24 1.78 -0.27; O(l) 2.61 0.79 0.61"}, "notes": ["SiH2I2* is bound differently on the clean face (no bond to the slab), so the two faces' values are of unlike states."], "doubts": ["Some of these results are doubtful; see the notes after them."], "notes_on_the_results": {"doubts": ["SiH2I2*, with the layer, moves an atom of the slab by about 1.68 Å, so it doesn't simply lie on the face as that was cut.", "On PET-MAD 12 of 112 starts of SiH2I2* broke up, so it may split where it reaches the slab, as most of those starts put it in a ready hole in the layer. Its state is only the lowest that stayed whole."]}, "run_times": ["a search for a fragment's layers with the learned potential PET-MAD (113 atoms): 4,256 s on 16 vCPUs (AMD EPYC).", "anneals by molecular dynamics, and relaxations with a learned potential, and not DFT (100 atoms): 118 s on one shared H100.", "relaxations with a learned potential, and not DFT, 2 runs (100 to 105 atoms): 2 s each on one shared H100.", "rev-vdW-DF2 relaxation of a slab in our DFT code, 8 runs (100 to 105 atoms): 112 to 317 s each on 16 vCPUs (AMD EPYC, Intel Xeon).", "rev-vdW-DF2 single point on a slab in our DFT code, with a search for lower electronic states, 5 runs (100 to 105 atoms): 39 to 299 s each on 16 vCPUs (AMD EPYC, Intel Xeon).", "a search for a fragment's poses with the learned potential PET-MAD (89 atoms): 413 s on 16 vCPUs (AMD EPYC).", "a search for a fragment's poses among spectators with the learned potential PET-MAD (105 atoms): 1,073 s on 16 vCPUs (Intel Xeon).", "r²SCAN+rVV10 single point on a slab in our DFT code, with a search for lower electronic states, 2 runs (100 to 105 atoms): 160 to 275 s each on 16 vCPUs (AMD EPYC, Intel Xeon).", "optB88-vdW single point on a slab in our DFT code, with a search for lower electronic states, 2 runs (100 to 105 atoms): 50 to 74 s each on 16 vCPUs (AMD EPYC, Intel Xeon).", "RPBE single point on a slab in our DFT code, with a search for lower electronic states, 2 runs (100 to 105 atoms): 38 to 95 s each on 16 vCPUs (AMD EPYC, Intel Xeon).", "rev-vdW-DF2 force constants of an adsorbate by finite differences in our DFT code (105 atoms): 428 s on 16 vCPUs (AMD EPYC)."]}